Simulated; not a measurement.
{"formula": "Sr4MnRuO8", "space_group": "P4/mmm", "property": "magnetic moments under pressure", "method": {"name": "r²SCAN+U (U = 1.7 eV on Mn), from cells of slightly less and more volume with the shape and atoms relaxed, at 0 K", "program": "dft", "known_error": "In our tests of r²SCAN on three strongly magnetic metals, the net moment's fall with pressure was within 12% of the measured one in two of them, but three times too small in YFe₂, and in 29 crystals whose d ln m/d ln V was 1 or more, another meta-GGA found no magnetic order in half, and typically differed by a factor of two in the rest."}, "notes": ["The remaining notes are on the crystal's structure and ground state.", "r²SCAN+U can choose the wrong magnetic order, or give one to a crystal that really has none."], "caution": "The crystal's structure or ground state is in some doubt; see the notes after the results.", "structure": {"cell": {"a": 3.861, "c": 12.551}, "sites": [["Sr", "2g", 0, 0, 0.3485], ["Sr", "2h", 0.5, 0.5, 0.1385], ["Mn", "1a", 0, 0, 0], ["Ru", "1d", 0.5, 0.5, 0.5], ["O", "2e", 0, 0.5, 0.5], ["O", "2f", 0, 0.5, 0], ["O", "2g", 0, 0, 0.156], ["O", "2h", 0.5, 0.5, 0.3388]], "relaxed_in": "r²SCAN+U (U = 1.7 eV on Mn)", "starting_structure": "a calculated one from the Materials Project"}, "values": {"log_moment_slope_with_log_volume": 0.71, "hydrostatic_bulk_modulus_GPa": 136}, "ground_state": {"method": "r²SCAN+U", "program": "dft", "energy_above_hull_meV_per_atom": 11, "magnetic_order": "antiferromagnetic"}, "notes_on_the_results": {"notes": ["With 2% less and more volume (steps of 0.02 in ln V), and the shape and atoms relaxed, in the same magnetic order, the pressure changes by +2.86 and −2.58 GPa, which is a bulk modulus of 136 GPa. Each 1% of volume changes a by 0.33% and c by 0.34%.", "The integral of the spin density's size, which is 0.39 μB per atom, changes by −1.37% when squeezed and by +1.47% when stretched, so d ln m/d ln V is 0.71.", "The remaining notes are on the crystal's structure and ground state.", "The crystal lies 11 meV per atom above another structure of this formula, one from the Materials Project in space group Cmmm.", "In its magnetic order, a distortion strains the crystal by up to 0.8%, which is averaged out in the structure that is given.", "The crystal comes out as a metal with its U, which suits insulators: a U favours moments, and an order of charges or orbitals that would open a gap can be missed.", "The ground state leaves out spin–orbit coupling, which is strong on Ru, and can change or remove the moments, and with them the order and any gap."]}, "run_times": {"this_property": ["r²SCAN+U relaxation in a fixed cell, 8 runs (28 atoms, 240 k-points, spin-polarised): from 93 s (3 steps) to 4.3 min (4 steps) on 16 vCPUs (Intel Xeon), summing to 24 min."]}}